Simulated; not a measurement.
{"formula": "Pt3Ge", "space_group": "C2/m", "property": "surface energy and work function", "of": {"face": "(1 1 -1)", "termination": "Pt, with PtGe at 0.49 Å beneath it as cut"}, "method": {"name": "r²SCAN on a slab", "program": "dft", "known_error": "In our r²SCAN tests, work functions were 0.2 eV too low on average and up to 0.7 (37 faces of 16 crystals), and five elements' mean surface energies within 21% of measurement; compounds' are untested."}, "notes": ["The surface stress is rough: in our test on one face of a metal, it went from 0.8 to 1.9 N/m with the mesh and the thickness.", "The slab is bare and stoichiometric. A learned potential (PET-OMat) chose its cut and starting positions, from which r²SCAN relaxed it. A reconstruction may have been missed, and no other thickness was tried.", "The values leave out spin–orbit coupling."], "structure": {"cell": {"a": 7.864, "b": 7.893, "c": 5.478, "beta": 133.67}, "sites": [["Pt", "4g", 0, 0.1946, 0], ["Pt", "4h", 0, 0.2675, 0.5], ["Pt", "4i", 0.2789, 0, 0.6147], ["Ge", "4i", 0.2775, 0, 0.0572]], "relaxed_in": "r²SCAN", "starting_structure": "a calculated one from the Alexandria database", "slab": {"atoms": 24, "thickness_A": 13.5, "surface_cell": {"a": 5.59, "b": 5.57, "gamma": 61.3}}}, "values": {"surface_energy_J_per_m2": 1.42, "work_function_eV": 5.24, "tensile_surface_stress_averaged_over_directions_N_per_m": 4.6, "outer_atoms_move_out_from_slab_middle_A": {"Pt": -0.23}}, "ground_state": {"method": "r²SCAN", "program": "dft", "energy_above_hull_meV_per_atom": 3, "magnetic_order": "none"}, "notes_on_the_results": {"notes": ["The cut breaks 22.0 Pt–Pt (2.79 to 2.87 Å) and 14.6 Pt–Ge (2.43 to 3.06 Å) bonds per nm², besides 7.3 Pt–Ge (3.12 Å) contacts, for the two new faces together.", "Another cut of this face gives 1.44 J/m².", "The remaining notes are on the crystal's structure and ground state.", "Spin–orbit coupling takes the ground state's density of states at the Fermi level from 0.18 to 0.13 per eV per atom."]}, "run_times": {"this_property": ["The learned potential PET-OMat, first guess at the structure, which DFT may not use (8 atoms): 9 s on 4 vCPUs (AMD EPYC).", "The learned potential PET-OMat, screening and relaxations of candidate slabs, 3 runs (at most 112 atoms): from 35 s (1 face) to 3.1 min (12 faces) on 16 vCPUs, summing to 4.8 min.", "r²SCAN relaxation in a fixed cell, 7 runs (cell with vacuum): from 38 s (24 atoms, 49 k-points, 5 steps) to 3.4 min (48 atoms, 25 k-points, 15 steps) on 16 vCPUs (AMD EPYC), summing to 8.7 min.", "r²SCAN single point, 10 runs: from 24 s (8 atoms, 1,500 k-points) to 78 s (48 atoms, 49 k-points, cell with vacuum) on 16 vCPUs, summing to 8.1 min.", "Together these used 5.8 vCPU-hours.", "These runs were for 7 cuts of its faces together."]}}